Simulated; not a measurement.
{"formula": "Ag3AlF6", "space_group": "C2/m", "property": "elastic stiffness", "method": {"name": "r²SCAN, from the stresses under strains of about 1% with the atoms relaxed, at 0 K", "program": "dft", "known_error": "In our tests of r²SCAN on semiconductors and insulators without moments, the bulk modulus was typically 6% from the measured one (167 crystals), and the shear modulus 4%, mostly too high (57)."}, "notes": ["The constants are the independent ones, in Voigt's notation, with x along a and y in the plane of a and b.", "The first three moduli are a polycrystal's, as Hill's means of Reuss's and Voigt's bounds, and they give the sound speeds and the Debye temperature. The hydrostatic bulk modulus is a single crystal's, in the limit of zero pressure. The minimum conductivity is Cahill's estimate of what vibrations alone would carry in the same solid fully disordered, at high temperature, and isn't the crystal's.", "An elastically stable crystal can still have unstable vibrations.", "The remaining notes are on the crystal's structure and ground state.", "r²SCAN puts Cu's and Ag's filled d levels too high, so such a compound's gap is typically 1 to 2 eV too narrow, and can close."], "caution": "Some of these results are doubtful; see the notes after them.", "values": {"bulk_modulus_GPa": 71.2, "shear_modulus_GPa": 15.3, "young_modulus_GPa": 42.8, "poisson_ratio": 0.4, "elastically_stable": true, "elastic_constants_GPa": {"C11": 97.6, "C12": 56.4, "C13": 91.1, "C22": 74.9, "C23": 51.6, "C33": 153, "C44": 5.0, "C55": 31.2, "C66": 18.4, "C15": -22.9, "C25": -10.3, "C35": -15.4, "C46": -1.8}, "density_g_per_cm3": 5.99, "hydrostatic_bulk_modulus_GPa": 62.1, "bulk_modulus_bounds_GPa": [62.1, 80.4], "shear_modulus_bounds_GPa": [11.3, 19.3], "universal_anisotropy_index": 3.9, "bulk_over_shear_modulus": 4.65, "young_moduli_along_x_y_z_GPa": [27.4, 41.9, 66.3], "linear_compressibilities_along_x_y_z_per_TPa": [6.25, 9.44, 0.43], "longitudinal_sound_speed_km_per_s": 3.91, "transverse_sound_speed_km_per_s": 1.6, "mean_sound_speed_km_per_s": 1.81, "debye_temperature_K": 230, "minimum_lattice_thermal_conductivity_W_per_m_K": 0.72}, "structure": {"cell": {"a": 9.651, "b": 5.435, "c": 6.165, "beta": 127.23}, "sites": [["Ag", "2a", 0, 0, 0], ["Ag", "4i", 0.2996, 0, 0.8112], ["Al", "2d", 0, 0.5, 0.5], ["F", "4i", 0.287, 0, 0.4265], ["F", "8j", 0.0729, 0.2671, 0.7571]], "relaxed_in": "r²SCAN", "starting_structure": "a calculated one from the Open Quantum Materials Database"}, "ground_state": {"method": "r²SCAN", "program": "dft", "energy_above_hull_meV_per_atom": 1, "magnetic_order": "none"}, "notes_on_the_results": {"notes": ["The crystal is so anisotropic that its polycrystal's shear modulus, and what follows from that, is only a rough guide."]}, "run_times": {"this_property": ["r²SCAN relaxation in a fixed cell for the elastic constants, 9 runs (10 atoms, 144 k-points): from 7 s (3 steps) to 15 s (5 steps) on 16 vCPUs (AMD EPYC), summing to 1.7 min."]}}